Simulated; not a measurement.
{"formula": "Fe2Cr(PO4)3", "space_group": "R-3c", "property": "electric field gradients and quadrupole couplings", "method": {"name": "r²SCAN+U (U = 2.5 eV on Fe and 1 eV on Cr)", "program": "dft", "known_error": "In our tests on 74 crystals, none a known magnet or with a U, 83 quadrupole couplings lay typically 10% from the measured ones, but small ones can be far off, and in four salts with nearly degenerate d orbitals Fe's Mössbauer splittings were mostly 1.6 to 3 times too large."}, "notes": ["The gradients are for atoms at rest. Vzz is the tensor's principal value of largest size. A coupling is the size of eQVzz/h, for the isotope's tabulated quadrupole moment Q (Stone, IAEA, INDC(NDS)-0833, 2021). A site's number counts its element's sites in the structure's order.", "The gradients are those of the magnetic state, whose order, uneven filling of the orbitals or slight distortion can give a site a gradient or an asymmetry that the structure's symmetry forbids. Where it makes a site's atoms differ, the largest is given. An NQR line leaves out the hyperfine field of that order, which would split it.", "The remaining notes are on the crystal's structure and ground state.", "In our tests on oxides, the gap in r²SCAN with a U missed measured ones by 0.5 eV on average, and was about as often too wide as too narrow.", "r²SCAN+U can choose the wrong magnetic order, or give one to a crystal that really has none."], "structure": {"cell": {"a": 8.548, "c": 20.001}, "sites": [["Fe", "12c", 0, 0, 0.1464], ["Cr", "6b", 0, 0, 0], ["P", "18e", 0.2999, 0, 0.25], ["O", "36f", 0.0076, 0.1748, 0.9289], ["O", "36f", 0.0128, 0.2067, 0.3122]], "relaxed_in": "r²SCAN+U (U = 2.5 eV on Fe and 1 eV on Cr)", "starting_structure": "a calculated one from the Materials Project"}, "values": {"sites": {"Fe": {"Vzz_1e21_V_per_m2": 2.37, "asymmetry": 0.0}, "Cr": {"Vzz_1e21_V_per_m2": -1.0, "asymmetry": 0.0, "isotope": "53Cr", "quadrupole_coupling_size_MHz": 3.63, "highest_NQR_line_MHz": 1.82}, "P": {"Vzz_1e21_V_per_m2": 2.25, "asymmetry": 0.48}, "O1": {"Vzz_1e21_V_per_m2": 10.6, "asymmetry": 0.75, "Vzz_axis": "towards a neighbouring P", "isotope": "17O", "quadrupole_coupling_size_MHz": 6.57, "highest_NQR_line_MHz": 1.81}, "O2": {"Vzz_1e21_V_per_m2": 10.3, "asymmetry": 0.1, "Vzz_axis": "at 12° to its shortest bond (to P)", "isotope": "17O", "quadrupole_coupling_size_MHz": 6.4, "highest_NQR_line_MHz": 1.92}}}, "ground_state": {"method": "r²SCAN+U", "program": "dft", "energy_above_hull_meV_per_atom": 42, "magnetic_order": "antiferromagnetic"}, "notes_on_the_results": {"notes": ["By Löwdin's projections, O1's p orbital along the axis of Vzz holds 1.55 electrons, and the two across it 1.80 each on average; O2's p orbital along the axis of Vzz holds 1.57 electrons, and the two across it 1.80 each on average. These counts move charge from anions to cations, so they compare only between sites with like neighbours, and to about 0.03 electron. In our tests such counts followed large changes of a gradient, but not always those of about 10%."]}, "run_times": {"this_property": ["r²SCAN+U single point with electric field gradients (36 atoms, 98 k-points, spin-polarised): 37 s on 16 vCPUs (AMD EPYC).", "r²SCAN+U single point (36 atoms, 98 k-points, spin-polarised): 46 s on 16 vCPUs (AMD EPYC).", "Together these used 22 vCPU-minutes."]}}